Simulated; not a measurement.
{"material": "amorphous Zr₅₀N₄₀Ir₁₀", "nominal_atomic_percent": {"Ir": 10.0, "N": 40.0, "Zr": 50.0}, "how_its_cells_were_made": "The learned potential PET-MAD-S 1.6 cooled 6 melts of about 100 atoms (starting temperature 3900 to 4200 K) at 86 to 92 K/ps, with its pressure corrected to DFT's, to 45% of their starting temperature, and then to 300 K in a few ps. VASP, in r²SCAN at one k-point, without spin, then relaxed each glass's atoms and volume at 0 K. Springs keep nitrogen atoms from pairing while a cell is hot, so a real melt might lose that nitrogen as gas. So fast a quench leaves more disorder than a real glass has, and the composition may really crystallise or unmix.", "cell": "Number 5 of 6. One cell's values scatter about the glass's.", "atoms_in_the_cell": {"Ir": 10, "N": 40, "Zr": 50}, "structure": {"method": "A learned potential's quench, relaxed in r²SCAN by VASP.", "cubic_cell_side_angstrom": 11.562, "positions_angstrom": {"Ir": [[9.81, 9.5, 2.87], [1.56, 5.46, 10.77], [2.01, 2.99, 3.34], [3.87, 7.6, 11.07], [4.84, 7.38, 6.96], [6.76, 7.04, 4.74], [8.88, 7.09, 8.12], [8.03, 6.86, 10.81], [5.25, 6.36, 2.3], [2.7, 5.64, 3.94]], "N": [[1.03, 9.83, 11.15], [4.54, 9.51, 2.9], [1.65, 1.52, 11.41], [9.5, 10.51, 7.81], [6.73, 10.5, 8.59], [3.01, 0.42, 6.0], [10.83, 3.9, 2.1], [4.15, 1.45, 9.42], [11.1, 4.51, 5.13], [7.25, 1.87, 9.16], [6.42, 4.49, 7.17], [5.73, 3.11, 3.74], [1.02, 8.05, 2.07], [3.68, 3.46, 6.83], [3.74, 11.07, 0.59], [7.99, 3.38, 1.52], [0.09, 10.63, 5.83], [2.59, 9.0, 5.16], [10.23, 1.33, 0.67], [11.41, 7.45, 5.3], [0.57, 2.19, 6.76], [7.9, 0.72, 3.0], [4.97, 4.43, 9.72], [9.3, 6.22, 2.68], [10.36, 1.47, 9.36], [9.79, 10.21, 11.08], [1.22, 5.35, 7.46], [10.61, 1.35, 4.2], [7.29, 0.83, 0.12], [4.52, 2.47, 0.92], [5.26, 0.29, 4.32], [8.38, 3.5, 4.76], [1.31, 11.56, 8.73], [3.86, 10.36, 8.27], [1.14, 8.48, 7.81], [1.75, 11.04, 2.95], [10.17, 3.97, 10.69], [5.97, 1.5, 6.66], [7.42, 10.9, 5.7], [7.04, 9.67, 1.63]], "Zr": [[3.46, 10.72, 4.15], [2.38, 6.53, 1.46], [6.24, 6.02, 8.61], [6.01, 0.46, 10.13], [3.06, 5.22, 8.57], [9.53, 11.14, 4.88], [7.47, 8.89, 6.59], [1.02, 0.89, 4.72], [9.67, 2.16, 2.52], [3.48, 3.06, 10.73], [7.1, 1.68, 4.85], [4.16, 2.03, 5.09], [10.18, 2.75, 5.69], [0.37, 3.28, 0.44], [4.21, 3.91, 2.47], [7.94, 0.54, 7.65], [6.52, 1.91, 1.74], [11.52, 3.41, 8.82], [8.05, 5.11, 6.23], [10.76, 8.92, 7.04], [9.27, 4.98, 0.97], [2.16, 9.67, 1.31], [10.89, 5.82, 6.76], [5.48, 2.9, 8.19], [7.24, 4.65, 3.3], [2.13, 10.22, 7.02], [5.67, 5.59, 11.46], [8.61, 9.47, 9.53], [4.83, 5.03, 5.75], [11.14, 0.43, 7.67], [2.74, 1.14, 1.57], [8.89, 2.22, 10.65], [11.48, 5.46, 3.42], [4.22, 7.83, 4.2], [2.51, 1.69, 7.79], [5.13, 8.99, 9.1], [8.59, 11.0, 1.13], [1.61, 3.93, 5.91], [5.23, 11.13, 6.7], [5.13, 9.48, 0.85], [10.86, 8.58, 0.6], [10.48, 6.02, 9.98], [1.55, 8.11, 9.83], [0.63, 9.13, 4.04], [6.59, 10.26, 3.67], [7.73, 7.65, 1.77], [11.39, 0.15, 10.83], [1.95, 7.18, 6.25], [2.92, 11.21, 10.13], [9.34, 7.52, 4.41]]}}, "density": {"method": "The volume that VASP's r²SCAN gave after the learned potential's quench.", "known_error": "Against 31 measured amorphous metals it was 3% high on average, and its root-mean-square error in a change was 9%.", "g_per_cm3": 7.57}, "resistivity": {"method": "Calculated by the Kubo–Greenwood formula, in r²SCAN without spin, by our plane-wave PAW DFT code, at 500 eV on a shifted 3×3×3 mesh. The formula's delta function is broadened to a half-width of 0.1 eV at 1/e of its height. The conductivity is averaged over the axes. The structure is VASP's relaxed one, with no thermal motion, so the temperature enters only by the Fermi function. Spin–orbit coupling, localisation beyond the cell, and a real sample's impurities, voids and surfaces are left out.", "known_error": "It narrowly missed our bar on 93 measured amorphous metals with under 40% of Mn, Fe and Co. It was about 10% low on average, and the root-mean-square error of the logarithm was 26% (32% among films), against 53% for one constant. By a split made afterwards, the 71 that are based on transition metals give 21% against 28%, with 83% of clearly different pairs in the right order, where our bar is 85%. All ten that measure over 300 µΩ cm came out at 0.4 to 0.7 of that. Only one of the 93 held nitrogen, and none was a boride or phosphide of an early transition metal.", "cautions": ["Some of these results are doubtful; see the notes after them."], "at_300_k_microohm_cm": 369.0, "at_other_broadenings_microohm_cm": {"0.05 eV": 445.0, "0.2 eV": 335.0, "0.4 eV": 297.0}, "notes_on_the_results": {"cautions": ["In this cell, the program found no broadening at which the conductivity is level at 300 K.", "Halving or doubling the broadening changes it by over a fifth, so it isn't converged.", "The ten checked alloys that were calculated at over 200 µΩ cm came out at 0.5 to 1.4 of their measured values, and mostly too low."]}}, "density_of_states": {"method": "Our sums over the same levels, in r²SCAN without spin, by our plane-wave PAW DFT code, each broadened by exp(−x²/s²) with s = 0.15 eV, and counting both spins.", "known_error": "It wasn't checked against measurements. A measured Sommerfeld coefficient is larger than the bare one, by the electrons' coupling to vibrations and spins.", "at_the_fermi_level_per_ev_and_atom": 0.37}, "run_times": ["r²SCAN ground state and Kubo–Greenwood sums in our DFT code (100 atoms): 157 s on 16 vCPUs (AMD EPYC)."]}